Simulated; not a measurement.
{"formula": "CsPbNpO6", "space_group": "Imma", "property": "electric field gradients and quadrupole couplings", "method": {"name": "r²SCAN", "program": "dft", "known_error": "In our tests on 74 crystals, 83 quadrupole couplings of various elements lay typically 10% from the measured ones, and within 25% four times in five, though small ones can be far off."}, "notes": ["The gradients are for atoms at rest. Vzz is the tensor's principal value of largest size. A coupling is the size of eQVzz/h, for the isotope's tabulated quadrupole moment Q (Stone, IAEA, INDC(NDS)-0833, 2021). A site's number counts its element's sites in the structure's order. The gradients are calculated with harder PAW data than usual, which can change the gradients at elements other than Np by about a tenth.", "Spin–orbit coupling is left out, which can move the gradients at and beside Pb and Np. In our tests it moved some heavy elements' by next to nothing, and Bi's in Bi₂Se₃ by over half.", "The remaining notes are on the crystal's structure and ground state.", "The ground state's two gaps alone don't show whether spin–orbit coupling has inverted the bands.", "Where empty 5f levels set the gap, that in r²SCAN can be far narrower than a hybrid functional's, and we haven't tested it against measurement.", "With spin–orbit coupling a gap in r²SCAN is usually too narrow, unless the bands are inverted, so it needn't be nearer the real one than the gap without."], "caution": "Some of these results are doubtful; see the notes after them.", "values": {"sites": {"Cs": {"Vzz_1e21_V_per_m2": 0.69, "asymmetry": 0.35, "isotope": "133Cs", "quadrupole_coupling_size_MHz": 0.058, "highest_NQR_line_MHz": 0.012}, "Pb": {"Vzz_1e21_V_per_m2": -43.7, "asymmetry": 0.06}, "Np": {"Vzz_1e21_V_per_m2": -38.7, "asymmetry": 0.22, "Vzz_axis": "towards a neighbouring O"}, "O1": {"Vzz_1e21_V_per_m2": -13.1, "asymmetry": 0.9, "isotope": "17O", "quadrupole_coupling_size_MHz": 8.12, "highest_NQR_line_MHz": 2.18}, "O2": {"Vzz_1e21_V_per_m2": 3.51, "asymmetry": 0.12, "isotope": "17O", "quadrupole_coupling_size_MHz": 2.17, "highest_NQR_line_MHz": 0.649}, "O3": {"Vzz_1e21_V_per_m2": 6.59, "asymmetry": 0.36, "isotope": "17O", "quadrupole_coupling_size_MHz": 4.08, "highest_NQR_line_MHz": 1.2}}}, "structure": {"cell": {"a": 7.471, "b": 8.057, "c": 11.13}, "sites": [["Cs", "4e", 0, 0.25, 0.6129], ["Pb", "4c", 0.25, 0.25, 0.25], ["Np", "4a", 0, 0, 0], ["O", "4e", 0, 0.25, 0.3315], ["O", "4e", 0, 0.25, 0.9455], ["O", "16j", 0.185, 0.0512, 0.1184]], "relaxed_in": "r²SCAN", "starting_structure": "a calculated one from the Alexandria database"}, "ground_state": {"method": "r²SCAN", "program": "dft", "energy_above_hull_meV_per_atom": 72, "magnetic_order": "none"}, "notes_on_the_results": {"notes": ["Where the asymmetry is near 1, Vzz's sign and axis say little."]}, "run_times": {"this_property": ["r²SCAN single point with electric field gradients (18 atoms, 5×5×5 k-mesh, 800 eV cutoff): 2.4 min on 4 vCPUs (Intel Xeon)."]}}